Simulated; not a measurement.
{"material": "amorphous Mg₅₄La₄₆", "family": "amorphous metals", "design": {"base": "Mg", "second": "La", "second_percent": 46, "third": null, "third_percent": 0, "fourth": null, "fourth_percent": 0}, "nominal_atomic_percent": {"La": 46.0, "Mg": 54.0}, "method": "One cell of this glass, which learned potentials quenched from the melt and DFT then relaxed. One cell's values scatter about the glass's. So fast a quench leaves more disorder than a real glass has, and the composition may really crystallise or unmix. VASP then calculated the cells in r²SCAN at one k-point, without spin. A cell counts as relaxed if no force is over 0.15 eV/Å. For the moduli, our DFT code relaxed the atoms of this cell further, to a tolerance of 0.01 eV/Å, in r²SCAN at one k-point, at VASP's volume and with spin treated as in VASP. Atoms moved by up to 1.50 Å, so the moduli are of a slightly different structure from the other values'. Our DFT code then relaxed the atoms again under each of six strains, at ±1%. A cell gives no moduli if an atom then moves by over 0.15 Å. One k-point is coarse for a metal, so a finer mesh could move the moduli either way. The moduli are Voigt's averages, an upper bound. Neighbours are counted within the mean of their solid-angle shells, and their means are over the atoms. The mean bond length averages each kind of bond's median. The formation energy is from the elements' crystals and molecules, whose runs had their own cutoff and k-meshes, with no correction.", "check_against_measurements": {"summary": "Against measurements on amorphous metals, this method's mean error, and its root-mean-square error in a change, were: density 3% high and 9% (31 cases); Young's modulus 9% low and 17% (58 cases, and 2 with no value). Over amorphous materials of all sorts, they were 1% high and 2% for 50 bond lengths, and 1% high and 13% for 53 coordination numbers. No formation energy or thermal conductivity was compared. Magnetisations were compared almost only for alloys rich in Fe, Co and Ni. The spins start parallel, so a dilute alloy can keep a moment here and really be no ferromagnet, as Co₄₅Y₅₅ did, with 0.12 T. Moduli for which DFT relaxed the atoms under strain, as here, weren't compared with measurements. In those that were, a learned potential proposed how the atoms shift, which relaxes them less fully, and so gives stiffer values. So this record's method is probably further below measured moduli, on average, than that comparison shows.", "properties": {"density": {"bar": "missed, with an error in a change of 9%, against a bar of 5.5% and 80% for predicting no change", "least_change_taken_as_resolved": "10%"}, "Young's modulus": {"bar": "unchecked", "least_change_taken_as_resolved": "22%"}}}, "atoms_in_the_cell": {"La": 46, "Mg": 54}, "density_g_per_cm3": 4.231, "youngs_modulus_gpa": 29.594, "mean_coordination": 12.28, "mean_bond_length_angstrom": 3.504, "formation_energy_ev_per_atom": -0.016, "bulk_modulus_gpa": 31.204, "shear_modulus_gpa": 11.026, "failures": [], "structure_from_the_learned_potential": {"cubic_cell_side_angstrom": 14.516, "positions_angstrom": {"La": [[7.239, 11.502, 6.412], [9.419, 7.344, 12.252], [12.365, 5.617, 13.449], [12.535, 12.489, 12.365], [9.414, 12.819, 9.751], [3.263, 3.734, 6.346], [6.658, 0.053, 7.259], [8.454, 9.08, 9.422], [6.174, 10.018, 12.151], [8.749, 3.396, 13.563], [3.977, 8.762, 13.795], [7.524, 2.488, 5.284], [6.607, 6.656, 2.808], [11.461, 0.812, 10.312], [2.503, 2.405, 1.95], [13.176, 0.445, 7.17], [2.825, 2.849, 10.26], [6.755, 0.695, 0.915], [9.919, 0.754, 2.172], [12.052, 4.358, 7.989], [7.685, 1.168, 10.598], [3.347, 12.328, 12.783], [5.465, 9.001, 8.378], [4.436, 0.497, 4.648], [10.306, 13.927, 6.364], [1.245, 3.374, 13.769], [11.579, 9.325, 0.566], [4.145, 1.232, 13.018], [2.653, 8.357, 10.73], [0.825, 0.133, 10.604], [12.238, 1.802, 13.444], [9.4, 5.094, 4.843], [0.739, 13.857, 0.042], [8.215, 5.406, 8.773], [14.382, 5.888, 5.609], [0.616, 7.991, 2.007], [7.575, 13.486, 3.807], [14.1, 9.024, 8.17], [11.69, 2.921, 4.887], [0.831, 6.003, 9.82], [10.4, 10.246, 6.915], [1.515, 13.638, 4.24], [1.71, 9.857, 5.065], [2.717, 5.976, 4.222], [11.193, 6.981, 6.537], [11.97, 13.117, 0.768]], "Mg": [[9.555, 14.282, 13.148], [4.425, 5.642, 9.1], [5.885, 5.751, 6.128], [10.566, 11.527, 3.56], [9.543, 2.253, 7.912], [2.39, 11.104, 1.647], [9.432, 10.942, 12.72], [8.053, 3.668, 2.197], [3.653, 5.482, 12.37], [6.205, 12.162, 9.672], [5.387, 3.805, 0.245], [7.214, 10.072, 3.288], [1.032, 12.312, 7.708], [10.549, 4.006, 10.921], [11.758, 6.94, 9.907], [0.477, 10.318, 13.876], [12.655, 14.046, 3.927], [9.539, 6.354, 1.04], [5.152, 3.743, 3.381], [6.777, 13.188, 12.671], [4.988, 8.743, 5.215], [9.729, 8.403, 3.583], [3.831, 13.767, 1.526], [7.904, 9.031, 0.511], [0.646, 2.461, 4.787], [4.264, 14.407, 9.829], [13.631, 8.485, 11.833], [6.535, 6.427, 13.94], [3.259, 11.411, 9.547], [6.105, 7.056, 11.073], [6.148, 4.028, 11.471], [1.071, 6.829, 13.399], [14.384, 4.647, 2.141], [13.277, 11.761, 5.802], [12.688, 12.26, 8.934], [2.695, 7.327, 7.269], [3.95, 12.233, 6.743], [5.797, 2.997, 8.372], [12.764, 9.086, 4.392], [13.969, 11.263, 2.654], [11.457, 9.938, 10.476], [4.582, 11.654, 3.829], [12.05, 6.449, 2.94], [0.528, 11.145, 10.799], [13.757, 3.319, 10.864], [7.897, 8.025, 6.048], [5.717, 11.437, 0.801], [3.366, 5.872, 0.992], [8.746, 12.085, 0.918], [0.472, 3.047, 7.981], [11.198, 3.814, 1.635], [4.017, 8.776, 2.499], [2.381, 0.569, 7.431], [13.619, 1.644, 2.04]]}}, "structure_relaxed_by_dft": {"cubic_cell_side_angstrom": 14.459, "positions_angstrom": {"La": [[7.225, 11.398, 6.322], [9.341, 7.203, 12.174], [12.324, 5.341, 13.123], [12.542, 12.771, 12.246], [9.321, 12.565, 9.706], [3.452, 3.613, 6.098], [6.849, 0.026, 7.284], [8.442, 8.907, 9.412], [6.184, 9.907, 12.1], [8.608, 3.353, 13.527], [3.805, 8.859, 13.683], [7.364, 2.694, 5.434], [6.648, 6.677, 2.775], [11.162, 0.611, 10.292], [2.462, 2.493, 1.92], [13.33, 0.687, 7.546], [2.645, 2.759, 10.266], [6.737, 0.77, 0.847], [10.067, 0.758, 2.313], [11.961, 4.387, 8.029], [7.603, 1.078, 10.58], [3.278, 12.31, 12.659], [5.092, 8.772, 8.229], [4.497, 0.545, 4.507], [10.356, 13.842, 6.272], [1.176, 3.101, 13.521], [11.508, 9.304, 0.532], [4.216, 1.244, 12.872], [2.745, 8.223, 10.765], [1.016, 14.307, 10.685], [11.938, 1.947, 13.52], [9.408, 5.067, 4.787], [0.627, 13.971, 0.378], [8.062, 5.258, 8.633], [14.239, 5.705, 5.206], [0.611, 8.174, 2.015], [7.577, 13.746, 3.746], [14.209, 8.949, 8.125], [11.55, 2.881, 4.838], [0.514, 5.878, 10.028], [10.459, 10.258, 7.026], [1.651, 13.481, 4.214], [1.828, 9.814, 5.223], [2.817, 6.012, 4.22], [11.258, 7.013, 6.512], [12.044, 12.863, 0.8]], "Mg": [[9.481, 14.14, 13.212], [4.34, 5.456, 9.066], [5.787, 5.897, 6.103], [10.525, 11.545, 3.627], [9.53, 2.197, 7.906], [2.438, 11.163, 1.637], [9.433, 10.915, 12.699], [8.084, 3.549, 2.263], [3.643, 5.359, 12.413], [6.067, 11.966, 9.528], [5.342, 3.839, 0.158], [7.307, 10.2, 3.183], [1.056, 12.325, 7.664], [10.36, 3.832, 10.794], [11.644, 7.065, 9.856], [0.301, 10.593, 13.935], [12.877, 14.138, 3.953], [9.491, 6.333, 0.969], [5.209, 3.749, 3.193], [6.731, 13.063, 12.637], [5.172, 8.799, 5.045], [9.695, 8.427, 3.61], [3.85, 13.769, 1.436], [7.961, 9.025, 0.476], [0.636, 2.251, 4.807], [4.312, 14.315, 9.689], [13.588, 8.43, 12.033], [6.414, 6.499, 13.839], [3.117, 11.29, 9.491], [6.054, 6.925, 10.949], [6.089, 3.982, 11.398], [1.044, 6.641, 13.487], [14.378, 4.877, 1.742], [13.29, 11.78, 5.806], [12.712, 12.189, 8.911], [2.363, 6.82, 7.347], [3.997, 12.314, 6.805], [5.57, 2.748, 8.516], [12.674, 9.145, 4.386], [14.0, 11.291, 2.804], [11.482, 9.964, 10.581], [4.67, 11.65, 3.829], [11.965, 6.55, 2.825], [0.473, 10.918, 10.859], [13.646, 2.831, 10.607], [7.927, 7.989, 6.089], [5.683, 11.418, 0.777], [3.361, 5.938, 0.991], [8.733, 12.038, 0.956], [0.646, 3.451, 7.683], [11.109, 3.94, 1.684], [4.011, 8.809, 2.442], [2.398, 0.656, 7.391], [13.494, 1.951, 2.089]]}}, "run_times": ["tight r²SCAN relaxation in our DFT code, 6 runs (100 atoms): 49 to 262 s each on 16 vCPUs (AMD EPYC, Intel Xeon).", "r²SCAN relaxations in our DFT code at a strain of each sign, 22 runs (100 atoms): 77 to 491 s each on 16 vCPUs (AMD EPYC, Intel Xeon)."]}